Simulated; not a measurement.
{"formula": "K3Lu(BO3)2", "space_group": "Pnnm", "property": "spin–orbit splittings at the band edges", "method": {"name": "r²SCAN with spin–orbit coupling", "program": "dft", "known_error": "In our tests on 11 semiconductors with no atom heavier than tellurium, r²SCAN's split-off energies were typically 5% under the measured ones (in Carrier and Wei, arXiv:cond-mat/0403409), while its gaps are usually too narrow, and its spin splittings have had only one test against measurement (Sakano et al., arXiv:1205.3005)."}, "notes": ["The bands, and so the gap, were made self-consistent with spin–orbit coupling, with no atom moved.", "The crystal has an inversion, which with time reversal keeps every level twofold, so no band's spins are split.", "r²SCAN puts lutetium's filled 4f level too high, so it may form the valence top here or mix into it, where a real crystal's doesn't.", "The remaining notes are on the crystal's structure and ground state.", "The gap in r²SCAN is typically 20 to 30% too narrow, by our tests."], "structure": {"cell": {"a": 6.749, "b": 9.26, "c": 5.483}, "sites": [["K", "2a", 0, 0, 0], ["K", "4g", 0.2273, 0.3326, 0], ["Lu", "2d", 0, 0.5, 0.5], ["B", "4g", 0.2347, 0.6666, 0], ["O", "4g", 0.3095, 0.8057, 0], ["O", "8h", 0.1962, 0.597, 0.2183]], "relaxed_in": "r²SCAN", "starting_structure": "a calculated one from the Alexandria database"}, "values": {"r²SCAN_gap_without_the_coupling_eV": 3.77, "r²SCAN_gap_with_the_coupling_eV": 3.78, "valence_top_at": "Γ", "conduction_bottom_at": "Γ", "valence_spin_splitting_meV": 0, "valence_spin_splitting_coefficient_α_eV_Å": 0, "conduction_spin_splitting_meV": 0, "conduction_spin_splitting_coefficient_α_eV_Å": 0}, "ground_state": {"method": "r²SCAN", "program": "dft", "energy_above_hull_meV_per_atom": 0, "magnetic_order": "none"}, "notes_on_the_results": {"notes": ["Without the coupling, neither edge is a threefold level that lies clear of the other bands, so no split-off energy is given."]}, "run_times": {"this_property": ["r²SCAN+SOC single point with band energies (24 atoms, 36 k-points, with a search for the band edges over many further k-points): 23 s on 16 vCPUs (Intel Xeon)."]}}